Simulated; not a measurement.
{"formula": "CaSnWO6", "space_group": "P-31c", "property": "Bader charges", "method": {"name": "r²SCAN, with Bader's analysis of the density", "program": "our DFT code", "known_error": "In our tests on over 100 crystals, our DFT code's and VASP's mean charges of an element differed by 0.01 e in the median, and by about 0.3 e at most, in perchlorates, where our DFT code's match a calculation with all the electrons."}, "notes": ["A Bader charge is not an oxidation state: in a salt it's usually smaller, and in an alloy it also counts how the atoms share the space.", "Our own script averages the atoms' charges, and gives any maximum of the density on a bond between two like atoms of a non-metal or metalloid to those atoms.", "The values leave out spin–orbit coupling.", "The remaining notes are on the crystal's structure and ground state.", "In a wide-gap oxide of Ti, V, Nb, Ta, Mo or W, the gap in r²SCAN is typically 0 to 15% below the measured edge of absorption, by our tests."], "values": {"mean_charges_e": {"Ca": 1.68, "Sn": 2.59, "W": 3.16, "O": -1.24}, "mean_basin_volumes_Å3": {"Ca": 12.6, "Sn": 9.9, "W": 8.6, "O": 14.8}}, "structure": {"cell": {"a": 5.296, "c": 9.887}, "sites": [["Ca", "2b", 0, 0, 0], ["Sn", "2c", "1/3", "2/3", 0.25], ["W", "2d", "2/3", "1/3", 0.25], ["O", "12i", 0.0189, 0.3803, 0.6408]], "relaxed_in": "r²SCAN", "starting_structure": "a calculated one from the Alexandria database"}, "ground_state": {"method": "r²SCAN", "program": "our DFT code", "energy_above_hull_meV_per_atom": 135, "magnetic_order": "none"}, "run_times": {"this_property": ["Our DFT code, r²SCAN single point with Bader charges (18 atoms, 196 k-points): 25 s on 4 vCPUs (AMD EPYC)."]}}